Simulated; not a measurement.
{"formula": "Na3Rh(NO2)6", "space_group": "R-3m", "property": "Seebeck coefficient against doping and temperature", "of": {"carriers": "electrons"}, "method": {"name": "Boltzmann equation at a constant relaxation time, on HSE06's bands with spin–orbit coupling, as our own script fitted them to its levels and r²SCAN's", "program": "The DFT code and BoltzTraP2 26.3.1", "known_error": "In our only tests with gaps over 1 eV in r²SCAN, on three oxides and TiCoSb, whose gaps reach 2.2 eV, it fell short of all 14 measured coefficients, typically by a third."}, "notes": ["BoltzTraP2 interpolated the bands from 114 k-points that symmetry leaves distinct, and misses further points near the edges by about 1 meV.", "Each mass is that of one parabolic band with as many electrons and the same conductivity or Seebeck coefficient.", "The values without an axis are for grains of all orientations side by side.", "While one sign of carrier conducts, the coefficient depends on how the relaxation time changes with energy, and not on its length. The second set of values has scattering in proportion to the density of states, which in doped crystals missed measurements by more, nearly always falling short, and sometimes had the wrong sign.", "Doping only moves the Fermi level in the static crystal's bands, which is crude at 10²¹ per cm³. Phonon drag and polarons are left out, and whether the crystal can be so doped or so heated isn't calculated.", "The remaining notes are on the crystal's structure and ground state.", "In our tests on compounds of Rh, Ir, Pd, Pt or Au with oxygen or a halogen, the gap in r²SCAN was typically 30 to 50% narrower than HSE06's, which may itself be too wide."], "caution": "Some of these results are doubtful; see the notes after them.", "values": {"net_doping_per_cm3": [1e+18, 1e+19, 1e+20, 1e+21], "seebeck_coefficient_microvolt_per_K": {"300 K": [-801, -602, -403, -200], "600 K": [-827, -629, -430, -228], "900 K": [-855, -656, -458, -258]}, "seebeck_coefficient_with_scattering_by_density_of_states_microvolt_per_K": {"300 K": [-798, -600, -401, -200], "600 K": [-847, -648, -450, -251], "900 K": [-885, -687, -488, -291]}, "seebeck_coefficient_by_axis_microvolt_per_K": {"a": {"300 K": [-800, -602, -402, -199], "600 K": [-821, -623, -424, -221], "900 K": [-844, -646, -447, -247]}, "c": {"300 K": [-803, -604, -406, -205], "600 K": [-845, -647, -448, -249], "900 K": [-882, -684, -485, -287]}}, "conductivity_over_relaxation_time_1e18_per_ohm_m_s": {"300 K": [0.003, 0.03, 0.3, 2.9], "600 K": [0.002, 0.02, 0.2, 1.9], "900 K": [0.0015, 0.015, 0.15, 1.5]}, "conductivity_over_relaxation_time_by_axis_1e18_per_ohm_m_s": {"a": {"300 K": [0.0035, 0.035, 0.35, 3.3], "600 K": [0.0023, 0.023, 0.23, 2.1], "900 K": [0.0017, 0.017, 0.17, 1.6]}, "c": {"300 K": [0.0021, 0.021, 0.21, 2.0], "600 K": [0.0015, 0.015, 0.15, 1.5], "900 K": [0.0013, 0.013, 0.13, 1.3]}}, "fermi_level_above_the_conduction_band_bottom_eV": {"300 K": [-0.2, -0.14, -0.08, -0.01], "600 K": [-0.43, -0.31, -0.19, -0.07], "900 K": [-0.67, -0.5, -0.32, -0.13]}, "conductivity_mass_in_electron_masses": {"300 K": [9.3, 9.3, 9.3, 9.8], "600 K": [14, 14, 14, 15], "900 K": [18, 18, 18, 19]}, "seebeck_mass_in_electron_masses": {"300 K": [11, 11, 11, 9.6], "600 K": [6.6, 6.6, 6.6, 6.1], "900 K": [5.5, 5.5, 5.4, 5.2]}, "highest_power_factor_over_relaxation_time_1e10_W_per_m_K2_s": {"300 K": 12, "600 K": 10, "900 K": 9.8}, "doping_at_that_power_factor_per_cm3": {"300 K": 1e+21, "600 K": 1e+21, "900 K": 1e+21}, "seebeck_coefficient_at_that_power_factor_microvolt_per_K": {"300 K": -200, "600 K": -228, "900 K": -258}, "gap_of_these_bands_eV": 4.4}, "structure": {"cell": {"a": 7.945, "c": 14.718}, "sites": [["Na", "3a", 0, 0, 0], ["Na", "6c", 0, 0, 0.2328], ["Rh", "3b", 0, 0, 0.5], ["N", "18h", 0.1259, 0.8741, 0.5773], ["O", "18h", 0.1244, 0.8756, 0.6607], ["O", "18h", 0.1283, 0.8717, 0.1291]], "relaxed_in": "r²SCAN", "starting_structure": "a measured one from the Crystallography Open Database"}, "ground_state": {"method": "r²SCAN", "program": "dft", "energy_above_hull_meV_per_atom": 65, "magnetic_order": "none"}, "notes_on_the_results": {"notes": ["The electrons are so heavy that they may hop rather than move in bands, which the calculation assumes.", "The bands are r²SCAN's, corrected by a fit to HSE06's own levels at 36 k-points. Near the edges the fit misses a point that is left out of it by about 4 meV, on average.", "The bands have a gap of 4.40 eV, against a gap of 3.00 eV in r²SCAN with spin–orbit coupling.", "Within 0.3 eV of their bottom, the conduction bands have minima at the zone-boundary point k = (0, 0, 1.5) (one valley), at the zone-boundary point k = (0, 0, 1.5) (one valley, 0.02 eV higher), at the zone-boundary point k = (0, 0, 1.5) (one valley, 0.15 eV higher) and at the zone-boundary point k = (0, 0, 1.5) (one valley, 0.23 eV higher). Here k is in the reciprocal axes of the conventional cell. Valleys with a barrier of under 15 meV between them count as one.", "The highest power factor is sought among the dopings of 10¹⁷ to 10²¹ per cm³ that give the coefficient the carriers' own sign, and leave the Fermi level within 0.5 eV of the gap. At 300, 600 and 900 K it is still rising at one of those limits."]}, "run_times": {"this_property": ["r²SCAN+SOC single point with band energies, 5 runs (22 atoms, 50 k-points): from 7 s (bands at 6 k-points) to 28 s (bands at 56 k-points) on 16 vCPUs, summing to 93 s.", "Gaussian-process model of a hybrid's correction to the bands, 3 runs: 1 to 2 s each on 4 vCPUs (Intel Xeon), summing to 4 s.", "HSE06+SOC single point with band energies, 4 runs (22 atoms, 3×3×3 k-mesh, light settings): from 84 s (bands at 6 k-points) to 2.2 min (bands at 9 k-points) on 32 vCPUs, summing to 6.5 min.", "BoltzTraP2, band interpolation and Boltzmann transport (22 atoms, 16 bands, 114 irreducible k-points): 4 s on 4 vCPUs (Intel Xeon).", "BoltzTraP2, band interpolation and search for valleys (22 atoms, 16 bands, 114 irreducible k-points): 2 s on 4 vCPUs (Intel Xeon).", "Together these used 3.9 vCPU-hours."]}}